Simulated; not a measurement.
{"formula": "Te", "space_group": "P3_121", "property": "band gap", "method": {"name": "HSE06, without phonons or spin–orbit coupling, but for the values that name the coupling", "program": "dft"}, "notes": ["HSE06's band edges were sought on its k-mesh, at points where the ground state's bands lie at or near their edges, and where its own levels pointed to a narrower gap. So a place that symmetry doesn't fix is usually taken from those bands, and is only rough.", "The change that spin–orbit coupling makes to the gap is from HSE06 made self-consistent with it.", "In our tests on 16 gaps under 4 eV, HSE06 with the coupling was 0.2 eV narrower than measured on average, and it can be 1 eV narrower in an ionic crystal.", "Coordinates of k are in the reciprocal axes of the conventional cell.", "The remaining notes are on the crystal's structure and ground state.", "The ground state's two gaps alone don't show whether spin–orbit coupling has inverted the bands."], "caution": "Some of these results are doubtful; see the notes after them.", "structure": {"cell": {"a": 4.466, "c": 5.949}, "sites": [["Te", "3a", 0.2649, 0, "1/3"]], "relaxed_in": "r²SCAN+rVV10", "starting_structure": "a measured one from the Crystallography Open Database"}, "values": {"band_gap_eV": 0.6, "gap_type": "indirect", "valence_top_at": "near k = (0.33, 0.33, 0.47)", "conduction_bottom_at": "H", "least_direct_gap_eV": 0.64, "least_direct_gap_at": "H", "band_gap_with_spin_orbit_eV": 0.38, "gap_type_with_spin_orbit": "direct, or nearly so", "least_direct_gap_with_spin_orbit_eV": 0.38}, "measured": ["The measured band gap is 0.335 eV, at 10 K, by optical absorption, on a single crystal, taken here to be of the form with space group P3_121 (Rigaux and Drilhon, Journal of the Physical Society of Japan, 1966).", "A measured gap includes the effects of vibrations and of spin–orbit coupling, which usually narrow it, and an optical one is lower again by the exciton's binding. Where the gap is indirect, a value that isn't said to be direct or indirect may be the lowest direct gap.", "Measured: band gap 0.33 eV.", "Measured: band gap 0.33 eV (hexagonal).", "Measured: band gap 0.34 eV (direct).", "Measured: band gap 0.33 eV (0 K)."], "ground_state": {"method": "r²SCAN+rVV10", "program": "dft", "energy_above_hull_meV_per_atom": 0, "band_gap_eV": 0.31, "band_gap_with_spin_orbit_eV": 0.13, "magnetic_order": "none"}, "notes_on_the_results": {"notes": ["At their nearest, the two edges' k-points lie 0.03 Å⁻¹ apart.", "In so narrow a gap the coupling may have inverted the bands, which this calculation doesn't check.", "The remaining notes are on the crystal's structure and ground state.", "Learned potentials relaxed some other structures of this formula and put them higher, and DFT didn't calculate them, so one may still be lower."], "on_the_method": {"known_error": "In our tests on 27 semiconductors to which it gave under 1 eV, HSE06 missed the measured gap by 0.2 eV on average."}}, "run_times": {"this_property": ["HSE06 single point with band energies (3 atoms, 144 k-points, bands at 3 k-points): 17 s on 16 vCPUs (AMD EPYC).", "HSE06+SOC single point with band energies, 3 runs (3 atoms, 144 k-points): from 1.7 min (bands at 3 k-points) to 2.2 min (bands at 1 k-point) on 16 vCPUs, summing to 5.8 min.", "Together these used 98 vCPU-minutes."]}}